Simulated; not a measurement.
{"formula": "K4NaHg3F12", "space_group": "Im-3m", "property": "plasma frequency and Fermi velocity", "method": {"name": "r²SCAN", "program": "The DFT code and BoltzTraP2 26.3.1", "known_error": "In our tests on 28 metals, its plasma frequencies missed the measured ones by 13% in the median and were mostly too high, most of all in the magnets Fe and FeSn, at 1.7 and 2.6 times the measured."}, "notes": ["BoltzTraP2 interpolated the bands from 72 irreducible k-points. The sums over the Fermi surface are at 300 K, without spin–orbit coupling. The plasma frequency is Drude's, unscreened. All electrons are taken to have one mean free path λ, which isn't calculated. Correlations that make electrons heavier are left out.", "These are the figures of the magnetic order that is given, and can change much with that order.", "The remaining notes are on the crystal's structure and ground state.", "Without a U, r²SCAN can turn an insulating oxide or halide with moments into a metal.", "r²SCAN can give a metal moments that are too large, or that the real one lacks, and can choose the wrong order."], "caution": "The crystal's structure or ground state is in some doubt; see the notes after the results.", "values": {"plasma_frequency_eV": 1.28, "rms_fermi_velocity_1e5_m_per_s": 2.11, "resistivity_times_mean_free_path_1e-16_ohm_m2": 67.8, "spin_polarisation_of_current_percent": -97}, "structure": {"cell": {"a": 8.882}, "sites": [["K", "8c", 0.25, 0.25, 0.25], ["Na", "2a", 0, 0, 0], ["Hg", "6b", 0, 0.5, 0.5], ["F", "12d", 0.25, 0, 0.5], ["F", "12e", 0.2546, 0, 0]], "relaxed_in": "r²SCAN", "starting_structure": "a calculated one from the Alexandria database"}, "ground_state": {"method": "r²SCAN", "program": "dft", "energy_above_hull_meV_per_atom": 36, "magnetic_order": "ferromagnetic"}, "notes_on_the_results": {"notes": ["The mean plasma frequency is 0.15 eV for the majority spin and 1.27 eV for the minority spin, which add in squares. In these sums the two spins have 0.01 and 0.24 states per eV and atom, with root-mean-square velocities of 1.20 and 2.14 × 10⁵ m/s. With one relaxation time, the current's spin polarisation is 97%, in favour of the minority spin.", "The remaining notes are on the crystal's structure and ground state.", "The ground state's Fermi level lies about 0.3 eV below a gap of about 2.2 eV, with 1 hole between them for every 20 atoms. A functional without exact exchange, or a high symmetry, can spread out a carrier that the real crystal traps.", "Spin–orbit coupling takes the ground state's density of states at the Fermi level from 0.26 to 0.43 per eV per atom."]}, "run_times": {"this_property": ["r²SCAN single point with band energies, 5 runs (20 atoms, 7×7×7 k-mesh, spin-polarised): from 13 s (bands at 16 k-points) to 73 s (bands at 320 k-points) on 16 vCPUs (Intel Xeon), summing to 3.6 min.", "BoltzTraP2, band interpolation and Boltzmann transport, 3 runs (20 atoms, 6 bands): from 3 s (16 irreducible k-points) to 4 s (72 irreducible k-points) on 4 vCPUs (AMD EPYC), summing to 11 s.", "Together these used 58 vCPU-minutes."]}}